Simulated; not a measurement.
{"formula": "Ta2Se3S", "space_group": "P-6m2", "property": "plasma frequency and Fermi velocity", "method": {"name": "r²SCAN+rVV10", "program": "The DFT code and BoltzTraP2 26.3.1", "known_error": "In our tests on 28 metals, its plasma frequencies missed the measured ones by 13% in the median and were mostly too high, most of all in the magnets Fe and FeSn, at 1.7 and 2.6 times the measured."}, "notes": ["BoltzTraP2 interpolated the bands from 91 irreducible k-points. The sums over the Fermi surface are at 300 K, without spin–orbit coupling. The plasma frequency is Drude's, unscreened. All electrons are taken to have one mean free path λ, which isn't calculated. Correlations that make electrons heavier are left out.", "These are the figures of the magnetic order that is given, and can change much with that order.", "The remaining notes are on the crystal's structure and ground state.", "The magnetic orders were compared without spin–orbit coupling, which is strong on Ta, and can change which is lowest.", "r²SCAN+rVV10 can give a metal moments that are too large, or that the real one lacks, and can choose the wrong order."], "caution": "The crystal's structure or ground state is in some doubt; see the notes after the results.", "structure": {"cell": {"a": 3.42, "c": 25.694}, "sites": [["Ta", "1a", 0, 0, 0], ["Ta", "1b", 0, 0, 0.5], ["Ta", "2h", "1/3", "2/3", 0.2457], ["Se", "2g", 0, 0, 0.1805], ["Se", "2g", 0, 0, 0.311], ["Se", "2h", "1/3", "2/3", 0.4348], ["S", "2h", "1/3", "2/3", 0.0595]], "relaxed_in": "r²SCAN+rVV10", "starting_structure": "a calculated one from the Alexandria database"}, "values": {"plasma_frequency_eV": 2.01, "rms_fermi_velocity_1e5_m_per_s": 2.8, "resistivity_times_mean_free_path_1e-16_ohm_m2": 37.0, "lowest_plasma_frequency_eV": 1.08, "highest_plasma_frequency_eV": 2.34, "resistivity_times_mean_free_path_along_best_axis_1e-16_ohm_m2": 27.8, "resistivity_times_mean_free_path_along_worst_axis_1e-16_ohm_m2": 108, "spin_polarisation_of_current_percent": 14}, "ground_state": {"method": "r²SCAN+rVV10", "program": "dft", "energy_above_hull_meV_per_atom": 10, "magnetic_order": "ferromagnetic", "kind_of_order_is_decided_in_this_method": false}, "notes_on_the_results": {"notes": ["The plasma frequency is 2.34 eV in the ab plane and 1.08 along c, with a root mean square of 2.01.", "The resistivity times λ is 27.8 × 10⁻¹⁶ Ω m² in the ab plane and 108 along c, with a harmonic mean of 37.0.", "The mean plasma frequency is 1.52 eV for the majority spin and 1.32 eV for the minority spin, which add in squares. In these sums the two spins have 0.14 and 0.29 states per eV and atom, with root-mean-square velocities of 3.70 and 2.23 × 10⁵ m/s. With one relaxation time, the current's spin polarisation is 14%, in favour of the majority spin.", "The remaining notes are on the crystal's structure and ground state.", "The crystal's relaxation began in space group P3m1 with 12 atoms in the primitive cell, and ended within 0.03 Å of the higher symmetry of space group P-6m2.", "The magnetic order is undecided, since the lowest states are too close to rank with confidence."]}, "run_times": {"this_property": ["r²SCAN+rVV10 single point with band energies, 3 runs (12 atoms, 441 k-points, spin-polarised): from 34 s (bands at 48 k-points) to 84 s (bands at 320 k-points) on 16 vCPUs (AMD EPYC), summing to 2.6 min.", "BoltzTraP2, band interpolation and Boltzmann transport, 2 runs (12 atoms): 5 s (10 bands, 48 irreducible k-points) and 5 s (9 bands, 91 irreducible k-points) on 4 vCPUs (AMD EPYC).", "Together these used 42 vCPU-minutes."]}}